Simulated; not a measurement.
{"formula": "Na2HfReO6", "space_group": "I4/m", "property": "magnetic ground state among collinear orders", "method": {"name": "r²SCAN", "program": "dft", "known_error": "On oxides and halides that come out as metals without a U in our tests, it told rightly whether a magnet has a net moment or is an antiferromagnet in 25 of 44, and gave moments to 32 of 38 that have no magnetic order. Its competing phases and elements may have used any of our builds. Put on one zero, their energies agreed within 0.13 meV per atom in nine of ten, but about one magnetic run in fifty ended in another state."}, "notes": ["The moments are spins alone, and a site's is that within a sphere whose radius is about 0.4 of its atom's shortest bond.", "The values with spin–orbit coupling rest on a further run, with no atom moved and the spins started along c. All the others leave it out.", "The polarisation is averaged over about 0.1 eV.", "Without a U, r²SCAN can turn an insulating oxide or halide with moments into a metal.", "r²SCAN can give a metal moments that are too large, or that the real one lacks, and can choose the wrong order."], "values": {"magnetic_order": "ferromagnetic", "kind_of_order_is_decided_in_this_method": true, "net_moment_μB_per_formula_unit": 0.33, "magnetisation_T": 0.032, "site_moments_μB": {"Re": 0.15}, "spin_polarisation_at_fermi_level_percent": 14, "with_spin_orbit": {"sizes_of_spin_moments_μB": {"Re": 0.07}, "net_spin_moment_μB_per_formula_unit": 0.17}, "without_it_on_the_same_k_points": {"sizes_of_spin_moments_μB": {"Re": 0.18}, "net_spin_moment_μB_per_formula_unit": 0.4}}, "structure": {"cell": {"a": 5.492, "c": 7.916}, "sites": [["Na", "4d", 0, 0.5, 0.25], ["Hf", "2a", 0, 0, 0], ["Re", "2b", 0, 0, 0.5], ["O", "4e", 0, 0, 0.2599], ["O", "8h", 0.2113, 0.3104, 0]], "relaxed_in": "r²SCAN", "starting_structure": "a calculated one from the Open Quantum Materials Database"}, "ground_state": {"method": "r²SCAN", "program": "dft", "energy_above_hull_meV_per_atom": 37}, "notes_on_the_results": {"notes": ["This is the lowest state found from seven collinear starts. With the two compared states relaxed and with the full k-points, the best other state, which has no moments, lies 6.8 meV per Re higher."]}}